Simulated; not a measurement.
{"formula": "MgAlO(PO4)", "space_group": "P2_1/c", "property": "electronic permittivity and Born charges", "method": {"name": "HSE06 perturbation theory, with the ions held, on the structure from r²SCAN", "program": "dft", "known_error": "In our tests of HSE06 on 19 crystals without moments, the electronic permittivity was typically 2% from the measured one, and at worst 35% too low."}, "notes": ["The indices and the reflectance, at normal incidence, hold well below the gap and above the vibrations, and the polarisability is by Clausius and Mossotti's relation. A single permittivity is a mean over directions, and the single index and the reflectance follow from the mean electronic permittivity. The principal indices are listed lowest first, and the birefringence is their spread.", "Tensors have x along a and y in the plane of a and b, and a Born tensor is that of the atom at its site's listed position, with a row for each direction of the field. An element's sites are numbered in the structure's order.", "The structure's stability wasn't tested in HSE06.", "The remaining notes are on the crystal's structure and ground state.", "The gap in r²SCAN is typically 20 to 30% too narrow, by our tests."], "values": {"electronic_permittivity": 2.4, "refractive_index": 1.55, "principal_refractive_indices": [1.539, 1.55, 1.554], "birefringence": 0.015, "reflectance_below_the_gap": 0.046, "electronic_polarisability_Å3_per_formula_unit": 7.34, "electronic_permittivity_tensor": [[2.42, 0, 0.01], [0, 2.4, 0], [0.01, 0, 2.37]], "born_charges_e": [{"site": "Mg", "mean": 2.13, "tensor": [[2.01, -0.1, 0.02], [-0.04, 2.18, -0.18], [-0.01, -0.04, 2.19]]}, {"site": "Al", "mean": 2.75, "tensor": [[2.93, 0.05, 0.01], [-0.15, 2.72, 0.2], [-0.03, 0.16, 2.59]]}, {"site": "P", "mean": 3.51, "tensor": [[3.65, 0.15, 0], [-0.09, 3.59, -0.2], [0.1, 0.04, 3.3]]}, {"site": "O1", "mean": -1.64, "tensor": [[-1.58, 0.41, 0.36], [0.44, -1.73, -0.26], [0.36, -0.3, -1.6]]}, {"site": "O2", "mean": -1.65, "tensor": [[-1.44, -0.25, -0.55], [-0.18, -1.56, -0.25], [-0.54, -0.29, -1.95]]}, {"site": "O3", "mean": -1.76, "tensor": [[-1.64, -0.13, 0.09], [-0.13, -1.6, -0.34], [0.15, -0.28, -2.03]]}, {"site": "O4", "mean": -1.68, "tensor": [[-1.31, -0.43, -0.21], [-0.44, -2.31, -0.71], [-0.22, -0.64, -1.43]]}, {"site": "O5", "mean": -1.66, "tensor": [[-2.62, -0.51, 0.28], [-0.51, -1.29, 0.2], [0.19, 0.14, -1.07]]}]}, "structure": {"cell": {"a": 7.125, "b": 10.326, "c": 5.262, "beta": 90.31}, "sites": [["Mg", "4e", 0.0204, 0.1426, 0.0928], ["Al", "4e", 0.3597, 0.1705, 0.6758], ["P", "4e", 0.2208, 0.5936, 0.913], ["O", "4e", 0.0896, 0.685, 0.0598], ["O", "4e", 0.1164, 0.5397, 0.6797], ["O", "4e", 0.2712, 0.2099, 0.9727], ["O", "4e", 0.2781, 0.0166, 0.5916], ["O", "4e", 0.3957, 0.6672, 0.828]], "relaxed_in": "r²SCAN", "starting_structure": "a calculated one from the Materials Project"}, "ground_state": {"method": "r²SCAN", "program": "dft", "energy_above_hull_meV_per_atom": 2, "magnetic_order": "none"}, "run_times": {"this_property": ["HSE06 single point (32 atoms, 8 k-points): 20 s on 16 vCPUs (AMD EPYC).", "HSE06 DFPT permittivity and Born charges with their ground state (32 atoms, 8 k-points): 7.2 min on 16 vCPUs (AMD EPYC).", "Together these used 2.0 vCPU-hours."]}}